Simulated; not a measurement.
{"formula": "Y5Ru4In", "space_group": "P4/mmm", "property": "optical response and colour of a metal", "method": {"name": "r²SCAN", "program": "dft", "known_error": "In our tests on 21 metals, its reflectance near 633 nm missed the measured one by 4 percentage points in the median, but by 19 to 28 in copper, TiN and AuAl₂, and in an earlier test by 38 in VN."}, "notes": ["The spectrum is that of independent particles, without local fields or spin–orbit coupling. The free electrons' damping isn't calculated, but taken as 0.1 eV. The transitions between bands are smeared by 0.1 eV, and their lifetimes, which would smooth peaks and dips, are left out.", "A reflectance is a flat surface's at normal incidence, and the colour is that of its mirror reflection in daylight. They and ε are means over polarisations. The film is free-standing and has that mean ε, and the sunlight is AM1.5G. The sphere is far smaller than the wavelength, and a value for a range is a mean over photon energy. The dip is the lowest clear local minimum from 390 to 750 nm, and its place is only rough.", "The lowest plasmon is taken as the first energy at which ε₁ rises through zero with an ε₂ under 2, or under 5 if that zero is sharp. The strongest peak of energy loss can lie far higher. Over 8 eV ε₁ often grazes zero, so the plasmon can be many eV wide, and another zero could have counted. Its energy hasn't been tested against measurement."], "structure": {"cell": {"a": 3.427, "c": 17.873}, "sites": [["Y", "1a", 0, 0, 0], ["Y", "2g", 0, 0, 0.1877], ["Y", "2g", 0, 0, 0.3741], ["Ru", "2h", 0.5, 0.5, 0.095], ["Ru", "2h", 0.5, 0.5, 0.2859], ["In", "1d", 0.5, 0.5, 0.5]], "relaxed_in": "r²SCAN", "starting_structure": "a calculated one from the Alexandria database"}, "values": {"unscreened_plasma_energy_of_free_electrons_eV": 5.43, "least_unscreened_plasma_energy_over_polarisations_eV": 4.54, "polarisation_of_plasmon_and_onset": "across c", "lowest_plasmon_eV": 11.65, "interband_onset_eV": null, "reflectance_percent": {"450 nm": 41, "550 nm": 44, "633 nm": 51, "650 nm": 52}, "permittivity_at_633_nm": {"ε1": -1.9, "ε2": 13}, "dip_in_reflectance": {"wavelength_nm": 480, "reflectance_percent": 37}, "interband_ε2": {"0.5 eV": 38, "0.75 eV": 13, "1 eV": 9.2, "1.25 eV": 18, "1.5 eV": 16, "2 eV": 13, "3 eV": 13, "5 eV": 8.3}, "plasmonic_quality_−ε1/ε2_at_633_nm": 0.14, "colour_CIELAB": {"L*": 73, "a*": 6, "b*": 5, "C*": 8}, "sunlight_absorbed_by_an_opaque_piece_percent": 43, "daylight_through_a_10_nm_film_percent": 36, "width_of_hyperbolic_range_eV": 0.0, "absorption_of_a_small_sphere_in_water_um2_per_um3": {"400 to 700 nm": 18, "700 to 1350 nm": 7.6}, "mean_interband_ε2_from_800_to_2500_nm": 16}, "ground_state": {"method": "r²SCAN", "program": "dft", "energy_above_hull_meV_per_atom": 17, "magnetic_order": "none"}, "notes_on_the_results": {"notes": ["The free electrons' plasma energy is 5.43 eV (5.8 across c and 4.5 along c). The plasmon is given for light polarised across c, where the crystal conducts best. That polarisation's ε₁ first rises through zero at 1.44 eV, but with an ε₂ of 16 that is too damped to count as a plasmon. The lowest zero that is sharp, or has little loss, is the plasmon at 11.65 eV.", "Up to 8 eV, the mean ε₂ of the transitions between bands has local peaks of 17 at 1.6 eV and 16 at 4.0 eV. For light polarised across c, the ε₂ of the transitions between bands is already over 1 at 0.3 eV, the lowest energy that is looked at, so no onset is given. A clear window, in which it stays under 1 just above the plasmon, is looked for only where the plasmon lies under 5 eV.", "At 633 nm, depending on the polarisation, it reflects 49% across c and 54% along c, a contrast of 5 points.", "Between 0.5 and 5 eV, a small sphere of it in water absorbs with its most prominent peak at 2.36 eV, where its cross-section for each volume is 20 μm² per μm³ and ε is −0.26 + 12i for the polarisation that absorbs most. By 5 eV that cross-section has risen further, to 64. The sphere's plasmon needs ε₁ near −3.5 and a small ε₂.", "From 3.98 eV to 4.24 eV, ε₁ is negative for one polarisation and positive for another, and that is the widest of several such stretches. But to count as hyperbolic it has to be larger in size than ε₂ in both, and no such range is 0.05 eV wide. Within that stretch it comes nearest at 4.09 eV, where ε is −1.2 + 16i across c and 1.3 + 15i along c."]}, "run_times": {"this_property": ["r²SCAN single point with independent-particle optics (10 atoms, 324 k-points, 162-point k-mesh for the optics, 173 bands, k·p interpolation between the k-points): 1.8 min on 4 vCPUs (AMD EPYC)."]}}